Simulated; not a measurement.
{"formula": "Fe5B3", "space_group": "I4/mcm", "property": "surface energy and work function", "of": {"face": "(1 0 1)", "terminations": ["B, with Fe at 0.32 Å, B at 0.62 Å and Fe at 1.07 Å beneath it as cut", "Fe, with B at 0.31 Å and Fe at 0.75 Å beneath it as cut"]}, "method": {"name": "r²SCAN on a slab", "program": "dft", "known_error": "In our r²SCAN tests on four faces of Fe and Ni, work functions were 0.25 to 1.0 eV too low, and Fe's mean surface energy matched measurement; other magnets' are untested."}, "notes": ["The slab was started in the crystal's magnetic order, and no other was tried at the face.", "The surface stress is rough: in our test on one face of a metal, it went from 0.8 to 1.9 N/m with the mesh and the thickness.", "The moments are sizes, for each element's outermost atoms, however deep those lie. Each is within a sphere whose radius is about 0.4 of its atom's shortest bond, so a change in that bond at the face changes the value by that alone.", "The cut breaks 46.1 Fe–Fe (2.47 to 2.91 Å) and 42.9 Fe–B (2.15 to 2.48 Å) bonds per nm², for the two new faces together.", "The slab's two sides differ, so its energy and stress are their means, and any pair of numbers is in the order of the terminations.", "The slab is bare and stoichiometric. A learned potential (PET-OMat) chose its cut and starting positions, from which r²SCAN relaxed it, with its middle held. A reconstruction may have been missed, and no other thickness was tried.", "The remaining notes are on the crystal's structure and ground state.", "r²SCAN puts the magnetic metals Cr, Fe and Co too low in energy beside many of their compounds, so one that has been made can seem unstable, most of all where that element is among its competing phases.", "r²SCAN can give a metal moments that are too large, or that the real one lacks, and can choose the wrong order."], "values": {"mean_surface_energy_J_per_m2": 2.8, "work_function_eV": [4.72, 4.41], "mean_tensile_surface_stress_averaged_over_directions_N_per_m": 2.9, "outer_atoms_move_out_from_slab_middle_A": [{"B": -0.4}, {"Fe": -0.09}], "moment_within_spheres_of_topmost_atoms_μB": [{"Fe": 2.72}, {"Fe": 2.88}], "their_moment_within_spheres_in_the_crystal_μB": [{"Fe": 2.4}, {"Fe": 2.4}]}, "structure": {"cell": {"a": 5.377, "c": 9.922}, "sites": [["Fe", "4c", 0, 0, 0], ["Fe", "16l", 0.1705, 0.6705, 0.1466], ["B", "4a", 0, 0, 0.25], ["B", "8h", 0.3819, 0.8819, 0]], "relaxed_in": "r²SCAN", "starting_structure": "a calculated one, made by putting other elements into a structure from the Materials Project or the Crystallography Open Database and relaxing it with the learned potential PET-OMat", "slab": {"atoms": 48, "thickness_A": 14.2, "surface_cell": {"a": 5.38, "b": 6.25, "gamma": 115.5}}}, "ground_state": {"method": "r²SCAN", "program": "dft", "energy_above_hull_meV_per_atom": 12, "magnetic_order": "ferromagnetic"}, "notes_on_the_results": {"notes": ["Another cut of this face gives 2.8 J/m²."]}, "run_times": {"this_property": ["The learned potential PET-OMat, first guess at the structure, which DFT may not use (16 atoms): 10 s on 4 vCPUs (AMD EPYC).", "The learned potential PET-OMat, screening and relaxations of candidate slabs, 5 runs: from 40 s (at most 96 atoms, 1 face) to 3.1 min (at most 96 atoms, 12 faces) on 16 vCPUs (AMD EPYC), summing to 6.7 min.", "r²SCAN relaxation in a fixed cell (48 atoms, 49 k-points, spin-polarised, cell with vacuum, 5 steps): 6 s on one H100 GPU.", "r²SCAN relaxation in a fixed cell, 3 runs (spin-polarised, cell with vacuum): from 60 s (48 atoms, 36 k-points, 5 steps) to 10 min (96 atoms, 28 k-points, 7 steps) on 16 vCPUs (AMD EPYC), summing to 15 min.", "r²SCAN single point (48 atoms, 121 k-points, spin-polarised, cell with vacuum): 4.8 min on 4 vCPUs (Intel Xeon 6975P-C).", "r²SCAN single point, 4 runs (spin-polarised): from 66 s (16 atoms, 1,694 k-points) to 4.4 min (96 atoms, 64 k-points, cell with vacuum) on 16 vCPUs, summing to 11 min.", "r²SCAN single point, 3 runs (spin-polarised): from 4 s (16 atoms, 1,458 k-points) to 13 s (96 atoms, 55 k-points, cell with vacuum) on one H100 GPU, summing to 24 s.", "r²SCAN relaxation in a fixed cell, 2 runs (spin-polarised, cell with vacuum): 3.4 min (48 atoms, 42 k-points, 6 steps) and 6.0 min (96 atoms, 18 k-points, 5 steps) on 16 vCPUs (Intel Xeon).", "r²SCAN single point, 4 runs (spin-polarised): from 2.2 min (16 atoms, 1,386 k-points) to 8.2 min (96 atoms, 45 k-points, cell with vacuum) on 16 vCPUs (Intel Xeon), summing to 22 min.", "Together these used 17 vCPU-hours and 30 s of an H100.", "These runs were for 6 cuts of its faces together."]}}